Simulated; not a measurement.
{"formula": "ScZr4Zn", "space_group": "C2/c", "property": "orbital make-up of the electronic states", "method": {"name": "r²SCAN, with Löwdin's projections of the states", "program": "our DFT code", "known_error": "In our tests on 61 crystals, our DFT code and VASP agreed within 0.05 eV on a centre and 1 point on a share nine times in ten, but another choice of orbitals often changes a share by 10 to 60% of itself, and typically moves a centre by 0.1 eV, or by 0.3 for an early metal's d and 0.7 for a metal's p."}, "notes": ["Our DFT code projects the states on free atoms' orbitals, made orthogonal by Löwdin's method, and our own script averages over energy, so counts and shares are approximate.", "A shell's centre is the mean energy of the middle 80% of its filled states, over all its element's atoms, and its marks are the means around their 10% and 90% points. Its count includes its share of the bonds, so a formally empty shell has one too.", "In our tests against measurement (in arXiv:1505.05245 and arXiv:2007.11150), r²SCAN put the d states of Zn and Cd 1.6 to 3.2 eV too high.", "Energies are from the Fermi level, and states are counted down to −17 eV. A shell may have gaps between its marks, so its centre is a mean and needn't be a level. Weight in a distant band can pull a mark far out, and the centre too.", "Densities of states are of both spins, and are converged to about 5%, except beside narrow peaks and in dips. Those at the Fermi level are averaged over about 0.1 eV, so beside a steep edge they take in its tail.", "The rest of the states lies in shells that aren't named, such as most elements' outer s, or in no orbital, as between the atoms. Most metals' empty p shells aren't projected on, so their neighbours' counts and shares take in part of that weight.", "The d shell of Sc is wide enough to take in part of the neighbours' states, so its weight in the filled states and at the Fermi level can be too high."], "structure": {"cell": {"a": 9.083, "b": 5.863, "c": 10.465, "beta": 110.68}, "sites": [["Sc", "4c", 0.25, 0.25, 0], ["Zr", "8f", 0.0716, 0.2382, 0.4525], ["Zr", "8f", 0.1913, 0.5104, 0.2429], ["Zn", "4e", 0, 0.884, 0.25]], "relaxed_in": "r²SCAN", "starting_structure": "a calculated one from the Alexandria database"}, "values": {"filled_shells": {"Sc 3d": {"electrons_per_atom": 1.9, "centre_eV": -1.2, "lower_mark_eV": -2.8, "upper_mark_eV": -0.2}, "Zr 4d": {"electrons_per_atom": 3.2, "centre_eV": -1.21, "lower_mark_eV": -2.8, "upper_mark_eV": -0.3}, "Zn 3d": {"electrons_per_atom": 9.9, "centre_eV": -7.2, "lower_mark_eV": -7.3, "upper_mark_eV": -7.1}}, "states_at_the_fermi_level_per_eV_per_atom": 1.0, "mean_states_per_eV_per_atom_in_ranges_from_the_fermi_level": {"−1.5 to 0 eV": 1.24, "−0.3 to 0 eV": 1.02, "0 to 0.3 eV": 0.75, "0 to 1.5 eV": 1.07}, "shares_at_the_fermi_level_percent": {"Zr 4d": 68, "Sc 3d": 14, "the rest": 18}, "states_at_the_fermi_level_per_eV_per_atom_of_its_element": {"Sc 3d": 0.82, "Zr 4d": 1.02, "Zn 3d": 0.02}}, "ground_state": {"method": "r²SCAN", "program": "our DFT code", "energy_above_hull_meV_per_atom": 107, "magnetic_order": "none"}, "notes_on_the_results": {"notes": ["Within 1.5 eV of the Fermi level the density of states, per eV and atom and averaged over about 0.1 eV, is highest (1.57) at −0.75 eV. It stays above half of that from −1.98 to +0.08 eV, which reaches beyond those 1.5 eV. Within 1.5 eV of the Fermi level it is lowest (0.69) at +0.15 eV."]}, "run_times": {"this_property": ["Our DFT code, r²SCAN single point with density of states (12 atoms, 8×8×8 k-mesh, 14×14×14 k-mesh for the density of states): 2.9 min on 16 vCPUs (Intel Xeon)."]}}